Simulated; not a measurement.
{"formula": "ZrCuSn2", "space_group": "P4/nmm", "property": "surface energy and work function", "of": {"face": "(0 0 1)", "terminations": ["2 Sn, with Zr at 2.33 Å beneath it as cut", "Zr, with Sn at 0.73 Å beneath it as cut"]}, "method": {"name": "r²SCAN on a slab", "program": "dft", "known_error": "In our r²SCAN tests, work functions were 0.2 eV too low on average and up to 0.7 (37 faces of 16 crystals), and five elements' mean surface energies within 21% of measurement; compounds' are untested."}, "notes": ["The surface stress is rough: in our test on one face of a metal, it went from 0.8 to 1.9 N/m with the mesh and the thickness.", "The cut breaks 23.1 Zr–Sn (3.12 Å) bonds per nm², for the two new faces together.", "The slab's two sides differ, so its energy and stress are their means, and any pair of numbers is in the order of the terminations.", "The slab is bare and stoichiometric. A learned potential (PET-OMat) chose its cut and starting positions, from which r²SCAN relaxed it, with its middle held. A reconstruction may have been missed, and no other thickness was tried.", "The values leave out spin–orbit coupling."], "values": {"mean_surface_energy_J_per_m2": 1.17, "work_function_eV": [4.71, 3.65], "mean_tensile_surface_stress_averaged_over_directions_N_per_m": 0.0, "outer_atoms_move_out_from_slab_middle_A": [{"Sn": -0.03}, {"Zr": -0.4}]}, "structure": {"origin_choice": 2, "cell": {"a": 4.158, "c": 9.289}, "sites": [["Zr", "2c", 0.25, 0.25, 0.2492], ["Cu", "2a", 0.75, 0.25, 0], ["Sn", "2b", 0.75, 0.25, 0.5], ["Sn", "2c", 0.25, 0.25, 0.8291]], "relaxed_in": "r²SCAN", "starting_structure": "a calculated one from the Materials Cloud three-dimensional crystals database, as copied in the data set Massive Atomic Diversity", "slab": {"atoms": 16, "thickness_A": 18.6, "surface_cell": {"a": 4.16, "b": 4.16, "gamma": 90.0}}}, "ground_state": {"method": "r²SCAN", "program": "dft", "energy_above_hull_meV_per_atom": 0, "magnetic_order": "none"}, "run_times": {"this_property": ["The learned potential PET-OMat, first guess at the structure, which DFT may not use (8 atoms): 9 s on 4 vCPUs (AMD EPYC).", "The learned potential PET-OMat, screening and relaxations of candidate slabs, 3 runs (at most 112 atoms): from 21 s (1 face) to 2.5 min (12 faces) on 16 vCPUs, summing to 3.5 min.", "r²SCAN relaxation in a fixed cell (16 atoms, 81 k-points, cell with vacuum, 4 steps): 27 s on 4 vCPUs (AMD EPYC 9R45).", "r²SCAN relaxation in a fixed cell, 2 runs (24 atoms, 36 k-points, cell with vacuum): 42 s (7 steps) and 65 s (9 steps) on 16 vCPUs (AMD EPYC).", "r²SCAN single point, 4 runs: from 31 s (8 atoms, 1,183 k-points) to 1.7 min (16 atoms, 169 k-points, cell with vacuum) on 4 vCPUs, summing to 4.0 min.", "r²SCAN single point, 2 runs (24 atoms, 78 k-points, cell with vacuum): 40 to 41 s each on 16 vCPUs (AMD EPYC).", "Together these used 2.1 vCPU-hours.", "These runs were for 3 cuts of its faces together."]}}